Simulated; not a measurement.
{"formula": "LaSe2F", "space_group": "P-1", "property": "electric field gradients and quadrupole couplings", "method": {"name": "r²SCAN", "program": "dft", "known_error": "In our tests on 74 crystals, 83 quadrupole couplings of various elements lay typically 10% from the measured ones, and within 25% four times in five, though small ones can be far off."}, "notes": ["The gradients are for atoms at rest. Vzz is the tensor's principal value of largest size. A coupling is the size of eQVzz/h, for the isotope's tabulated quadrupole moment Q (Stone, IAEA, INDC(NDS)-0833, 2021). A site's number counts its element's sites in the structure's order.", "The remaining notes are on the crystal's structure and ground state.", "The gap in r²SCAN is typically 20 to 30% too narrow, by our tests."], "values": {"sites": {"La": {"Vzz_1e21_V_per_m2": 8.53, "asymmetry": 0.36, "Vzz_axis": "at 81° to its shortest bond (to F)", "isotope": "139La", "quadrupole_coupling_size_MHz": 42.5, "highest_NQR_line_MHz": 8.99}, "Se1": {"Vzz_1e21_V_per_m2": 56.6, "asymmetry": 0.1}, "Se2": {"Vzz_1e21_V_per_m2": 57.1, "asymmetry": 0.11}, "F": {"Vzz_1e21_V_per_m2": -3.68, "asymmetry": 0.15}}}, "structure": {"cell": {"a": 4.219, "b": 5.843, "c": 8.449, "alpha": 94.98, "beta": 97.52, "gamma": 110.47}, "sites": [["La", "2i", 0.2049, 0.0214, 0.2928], ["Se", "2i", 0.0732, 0.5409, 0.6457], ["Se", "2i", 0.4815, 0.1938, 0.9745], ["F", "2i", 0.315, 0.085, 0.5815]], "relaxed_in": "r²SCAN", "starting_structure": "a calculated one from the Alexandria database"}, "ground_state": {"method": "r²SCAN", "program": "dft", "energy_above_hull_meV_per_atom": 67, "magnetic_order": "none"}, "run_times": {"this_property": ["r²SCAN single point with electric field gradients (8 atoms, 216 k-points): 7 s on 16 vCPUs (AMD EPYC)."]}}